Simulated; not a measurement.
{"material": "amorphous Sr₀.₇La₀.₃O₀.₇N₀.₃ on monolayer WS₂", "family": "amorphous insulators on monolayer channels", "design": {"channel": "WS2", "host": "Sr", "guest": "La", "share": 0.3, "nitrogen": 0.3}, "what": "one cell of amorphous Sr₀.₇La₀.₃O₀.₇N₀.₃", "formula": "La15Sr35N15O35", "method": "Quenched from the melt with the learned potential PET-MAD, which also gave the vibrations, and relaxed with its cell in r²SCAN (our DFT code). The gap with vibrations is from one snapshot, so its difference from the gap at rest is noisy. A gap is at Γ. It passes over one filled level for every 20 anions, and up to as many empty ones that are spread over fewer than ten atoms. The optical permittivity is from r²SCAN in VASP.", "check_against_measurements": {"summary": "This method failed its check, against 20 barriers for holes by photoemission on MoS₂ and WS₂ of one or more layers. A change of insulator was 1.31 eV off (root mean square), where 0.5 was allowed and predicting no change gives 1.28. The values were 1.0 eV off, and the worst, one each of TiO₂ and ZnO, 2.5 eV. Three changes of channel on silica were 0.95 eV off, against 0.57. Six conduction edges by internal photoemission were from 0.4 eV too low to 1.4 eV too high. These figures are from before hydrogen was tethered to the anions in the melt. The channel's gap, which the barrier for electrons subtracts, is unchecked, as are the density, the permittivity and the bonds.", "properties": {}}, "caveats": ["By our own rule, a cell is partly crystallised if its cations' strongest Bragg peak is over half a perfect crystal's. Glassy ones have 0.15 to 0.4 of it, and some lie between.", "The hybrid's gaps of these glasses can miss those of real films by about 2 eV either way. Silica's is 9.9 eV against a measured 8.9 (Afanas'ev and Stesmans, 2000)."], "quench_ps": 13.8, "partly_crystallised": false, "density_g_cm3": 4.824, "optical_permittivity_zz": 4.551, "gap_ev": {"r2scan": 0.986, "hse06": 1.655, "dielectric_dependent_pbe0": 2.17, "dielectric_dependent_pbe0_with_vibrations": 1.849}, "cations": {"La": {"anions_around": 4.933, "median_bond_angstrom": 2.452}, "Sr": {"anions_around": 5.029, "median_bond_angstrom": 2.559}}, "largest_force_left_ev_angstrom": 0.087, "structure_from_learned_potential": {"lattice_angstrom": [[13.019, 0.0, 0.0], [0.0, 13.019, 0.0], [0.0, 0.0, 13.019]], "sites_fractional": [["La", 0.5376, 0.2602, 0.5544], ["La", 0.3878, 0.3024, 0.3184], ["La", 0.3126, 0.3396, 0.7542], ["Sr", 0.5737, 0.2474, 0.8292], ["Sr", 0.9425, 0.7309, 0.8448], ["Sr", 0.3842, 0.5318, 0.476], ["N", 0.4211, 0.1889, 0.7077], ["La", 0.9097, 0.3481, 0.186], ["O", 0.7806, 0.4196, 0.0852], ["O", 0.2283, 0.0232, 0.7346], ["O", 0.01, 0.325, 0.3589], ["N", 0.0446, 0.532, 0.64], ["O", 0.136, 0.8074, 0.285], ["La", 0.3949, 0.3564, 0.0347], ["Sr", 0.875, 0.5849, 0.0789], ["O", 0.7763, 0.2553, 0.2595], ["O", 0.6972, 0.191, 0.5297], ["O", 0.4215, 0.1821, 0.4511], ["Sr", 0.5423, 0.5133, 0.7426], ["N", 0.8371, 0.7782, 0.1788], ["Sr", 0.9117, 0.1843, 0.9442], ["N", 0.6544, 0.6408, 0.5745], ["La", 0.2199, 0.8324, 0.1377], ["N", 0.6806, 0.8669, 0.4193], ["Sr", 0.6752, 0.1987, 0.1125], ["O", 0.5127, 0.3012, 0.1543], ["Sr", 0.4053, 0.0271, 0.3506], ["Sr", 0.893, 0.952, 0.7367], ["O", 0.749, 0.5081, 0.354], ["O", 0.3592, 0.8889, 0.228], ["O", 0.6388, 0.3638, 0.6842], ["Sr", 0.0323, 0.4428, 0.8127], ["O", 0.984, 0.577, 0.9303], ["Sr", 0.2326, 0.5947, 0.7072], ["N", 0.9189, 0.6795, 0.446], ["Sr", 0.2837, 0.7963, 0.3998], ["Sr", 0.0552, 0.7235, 0.5776], ["Sr", 0.8499, 0.24, 0.4277], ["O", 0.1878, 0.2656, 0.6389], ["O", 0.8501, 0.7084, 0.692], ["Sr", 0.92, 0.8999, 0.0376], ["Sr", 0.1383, 0.2331, 0.2439], ["O", 0.7979, 0.8402, 0.9056], ["O", 0.2978, 0.156, 0.2758], ["Sr", 0.4427, 0.6948, 0.1885], ["La", 0.6694, 0.4729, 0.5065], ["La", 0.5275, 0.9852, 0.6885], ["Sr", 0.6371, 0.4956, 0.9896], ["Sr", 0.4304, 0.7379, 0.8769], ["O", 0.7246, 0.1788, 0.9204], ["Sr", 0.701, 0.6759, 0.2959], ["O", 0.2389, 0.7079, 0.5572], ["N", 0.4866, 0.8214, 0.7091], ["La", 0.9772, 0.731, 0.2819], ["N", 0.0117, 0.2463, 0.096], ["O", 0.3746, 0.4833, 0.6638], ["O", 0.2458, 0.3717, 0.1406], ["N", 0.617, 0.6116, 0.1416], ["Sr", 0.7442, 0.9345, 0.2506], ["Sr", 0.6411, 0.4183, 0.2399], ["Sr", 0.0614, 0.147, 0.7124], ["Sr", 0.1644, 0.6303, 0.9662], ["N", 0.6165, 0.649, 0.8756], ["O", 0.259, 0.6599, 0.1292], ["O", 0.0383, 0.8373, 0.7224], ["O", 0.9761, 0.0191, 0.8863], ["La", 0.7833, 0.7635, 0.5246], ["Sr", 0.7485, 0.0218, 0.5354], ["Sr", 0.2929, 0.8495, 0.6634], ["Sr", 0.4775, 0.9752, 0.0916], ["O", 0.2587, 0.4222, 0.3848], ["N", 0.6961, 0.9461, 0.7029], ["O", 0.4276, 0.6828, 0.3768], ["Sr", 0.1229, 0.3823, 0.5134], ["N", 0.3148, 0.2421, 0.9236], ["N", 0.5226, 0.3965, 0.4261], ["O", 0.9952, 0.5527, 0.2212], ["O", 0.0826, 0.8123, 0.0145], ["O", 0.2055, 0.4587, 0.8655], ["Sr", 0.9236, 0.4968, 0.3908], ["La", 0.6557, 0.7558, 0.0319], ["La", 0.8763, 0.541, 0.643], ["Sr", 0.5204, 0.7801, 0.5038], ["N", 0.6652, 0.0052, 0.0923], ["O", 0.9045, 0.1029, 0.6154], ["O", 0.4999, 0.4038, 0.8964], ["O", 0.2461, 0.736, 0.8321], ["N", 0.4893, 0.8108, 0.0335], ["O", 0.9608, 0.2771, 0.7961], ["La", 0.3515, 0.0913, 0.8481], ["La", 0.6716, 0.7561, 0.7474], ["O", 0.3607, 0.9377, 0.508], ["La", 0.691, 0.0032, 0.914], ["Sr", 0.1508, 0.3153, 0.991], ["Sr", 0.1344, 0.9045, 0.855], ["Sr", 0.8064, 0.258, 0.6793], ["Sr", 0.2953, 0.1178, 0.5757], ["Sr", 0.1874, 0.5176, 0.2348], ["O", 0.5246, 0.0483, 0.8696], ["O", 0.8452, 0.3952, 0.5414]]}, "structure_after_r2scan": {"lattice_angstrom": [[12.925, 0.909, 0.988], [0.909, 12.265, 0.294], [0.988, 0.294, 13.003]], "sites_fractional": [["La", 0.5535, 0.2423, 0.5415], ["La", 0.4182, 0.3151, 0.3232], ["La", 0.2887, 0.3556, 0.7679], ["Sr", 0.5345, 0.2517, 0.8314], ["Sr", 0.8967, 0.6931, 0.8276], ["Sr", 0.3769, 0.5483, 0.4932], ["N", 0.408, 0.1615, 0.7257], ["La", 0.9177, 0.2489, 0.1642], ["O", 0.773, 0.3621, 0.1051], ["O", 0.2048, 0.0242, 0.7731], ["O", 0.029, 0.2564, 0.2962], ["N", 0.0082, 0.5455, 0.6877], ["O", 0.2275, 0.7404, 0.2546], ["La", 0.3974, 0.4015, 0.0409], ["Sr", 0.8513, 0.6039, 0.1319], ["O", 0.826, 0.1035, 0.1394], ["O", 0.7389, 0.1874, 0.4874], ["O", 0.4141, 0.1859, 0.462], ["Sr", 0.5381, 0.5283, 0.718], ["N", 0.8434, 0.7951, 0.2419], ["Sr", 0.8605, 0.2082, 0.9443], ["N", 0.6802, 0.6124, 0.5592], ["La", 0.2427, 0.8739, 0.1298], ["N", 0.635, 0.9005, 0.4241], ["Sr", 0.6449, 0.2222, 0.124], ["O", 0.5129, 0.3914, 0.1631], ["Sr", 0.4581, 0.0152, 0.3789], ["Sr", 0.892, 0.9403, 0.7126], ["O", 0.7802, 0.5364, 0.3234], ["O", 0.295, 0.9938, 0.2449], ["O", 0.6206, 0.3486, 0.6592], ["Sr", 0.998, 0.4338, 0.8745], ["O", 0.9563, 0.6049, 0.9703], ["Sr", 0.1778, 0.6233, 0.7388], ["N", 0.9848, 0.6433, 0.4071], ["Sr", 0.2851, 0.8194, 0.4041], ["Sr", 0.0317, 0.716, 0.568], ["Sr", 0.9255, 0.1956, 0.4554], ["O", 0.1727, 0.2843, 0.6684], ["O", 0.8403, 0.8134, 0.5838], ["Sr", 0.8876, 0.9178, 0.0679], ["Sr", 0.2084, 0.1809, 0.2605], ["O", 0.746, 0.8374, 0.8481], ["O", 0.5099, 0.1386, 0.2335], ["Sr", 0.4265, 0.6511, 0.1814], ["La", 0.7021, 0.4462, 0.4805], ["La", 0.525, 0.9848, 0.7313], ["Sr", 0.6717, 0.476, 0.962], ["Sr", 0.3941, 0.6907, 0.9077], ["O", 0.6714, 0.2133, 0.9385], ["Sr", 0.6332, 0.758, 0.2572], ["O", 0.2368, 0.7096, 0.5605], ["N", 0.4955, 0.7818, 0.7327], ["La", 0.0222, 0.7409, 0.2529], ["N", 0.0215, 0.2603, 0.0141], ["O", 0.3601, 0.4966, 0.6786], ["O", 0.2752, 0.3421, 0.1954], ["N", 0.6356, 0.6329, 0.1096], ["Sr", 0.7175, 0.984, 0.2546], ["Sr", 0.6459, 0.4665, 0.2341], ["Sr", 0.0457, 0.1648, 0.7384], ["Sr", 0.1296, 0.6374, 0.0042], ["N", 0.7383, 0.5831, 0.804], ["O", 0.3037, 0.5703, 0.0769], ["O", 0.0356, 0.8014, 0.7445], ["O", 0.9008, 0.0189, 0.8865], ["La", 0.8019, 0.7163, 0.4336], ["Sr", 0.7449, 0.9902, 0.5264], ["Sr", 0.2889, 0.8416, 0.6852], ["Sr", 0.465, 0.0155, 0.106], ["O", 0.2696, 0.4445, 0.4136], ["N", 0.6806, 0.0511, 0.7162], ["O", 0.4575, 0.7097, 0.3595], ["Sr", 0.1153, 0.4222, 0.5485], ["N", 0.3303, 0.2665, 0.9393], ["N", 0.5405, 0.3912, 0.4216], ["O", 0.045, 0.561, 0.1806], ["O", 0.0743, 0.8403, 0.069], ["O", 0.1726, 0.4722, 0.8841], ["Sr", 0.9603, 0.466, 0.3409], ["La", 0.609, 0.7788, 0.9935], ["La", 0.854, 0.477, 0.6764], ["Sr", 0.5176, 0.7741, 0.5206], ["N", 0.6522, 0.9192, 0.0894], ["O", 0.9486, 0.1007, 0.6152], ["O", 0.5048, 0.4649, 0.8969], ["O", 0.2293, 0.743, 0.8593], ["N", 0.411, 0.8144, 0.0579], ["O", 0.8932, 0.3119, 0.7824], ["La", 0.32, 0.0989, 0.8823], ["La", 0.6861, 0.7379, 0.7084], ["O", 0.356, 0.9318, 0.5258], ["La", 0.6976, 0.0171, 0.9084], ["Sr", 0.1615, 0.359, 0.0456], ["Sr", 0.0929, 0.9, 0.8757], ["Sr", 0.7774, 0.2169, 0.6797], ["Sr", 0.2933, 0.1194, 0.6025], ["Sr", 0.2098, 0.5308, 0.2578], ["O", 0.5048, 0.0332, 0.9077], ["O", 0.8896, 0.3785, 0.5107]]}, "run_times": ["r²SCAN and HSE06 on the channel in our DFT code, 2 runs (3 to 12 atoms): 22 to 28 s each on 16 vCPUs (AMD EPYC, Intel Xeon).", "melt, quench and vibrations of the glass with PET-MAD, 6 runs (100 atoms): 1,282 to 2,159 s each on 4 vCPUs (AMD EPYC).", "r²SCAN relaxation of the glass in our DFT code, 6 runs (100 atoms): 199 to 1,052 s each on 16 vCPUs (AMD EPYC, Intel Xeon).", "levels of the glass in our DFT code, once with HSE06 and twice with dielectric-dependent PBE0, 6 runs (100 atoms): 358 to 987 s each on 16 vCPUs (AMD EPYC, Intel Xeon).", "melt and quench of the film with PET-MAD, 16 runs (119 atoms): 1,651 to 2,405 s each on 4 vCPUs (AMD EPYC).", "relaxation of the sheet on the film with PET-MAD and D3, 16 runs (155 atoms): 292 to 1,172 s each on 4 vCPUs (AMD EPYC).", "r²SCAN+rVV10 relaxation of the stack in our DFT code, 16 runs (155 atoms): 101 to 219 s each on 16 vCPUs (AMD EPYC, Intel Xeon)."]}